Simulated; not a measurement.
{"formula": "AcAuSbH", "space_group": "P3m1", "property": "band gap", "method": {"name": "HSE06, without phonons or spin–orbit coupling, but for the values that name the coupling", "program": "dft", "known_error": "In our tests on 27 semiconductors to which it gave under 1 eV, HSE06 missed the measured gap by 0.2 eV on average."}, "notes": ["The change that spin–orbit coupling makes to the gap is from HSE06 made self-consistent with it.", "The gap with the coupling is the one to compare with measurement.", "In our tests on 16 gaps under 4 eV, HSE06 with the coupling was 0.2 eV narrower than measured on average, and it can be 1 eV narrower in an ionic crystal."], "values": {"band_gap_eV": 0.38, "gap_type": "indirect", "valence_top_at": "A", "conduction_bottom_at": "Γ", "least_direct_gap_eV": 1.22, "least_direct_gap_at": "A", "band_gap_with_spin_orbit_eV": 0.21, "least_direct_gap_with_spin_orbit_eV": 1.05}, "structure": {"cell": {"a": 4.639, "c": 4.831}, "sites": [["Ac", "1a", 0, 0, 0], ["Au", "1b", "1/3", "2/3", 0.4103], ["Sb", "1c", "2/3", "1/3", 0.5557], ["H", "1b", "1/3", "2/3", 0.0407]], "relaxed_in": "r²SCAN", "starting_structure": "a calculated one from the Alexandria database"}, "ground_state": {"method": "r²SCAN", "program": "dft", "energy_above_hull_meV_per_atom": 0, "band_gap_eV": 0.21, "band_gap_with_spin_orbit_eV": 0.07, "magnetic_order": "none"}, "run_times": {"this_property": ["HSE06 single point with band energies, 2 runs (4 atoms): 9 s (48 k-points, bands at 1 k-point) and 32 s (180 k-points, bands at 5 k-points) on 16 vCPUs (Intel Xeon).", "HSE06+SOC single point with band energies (4 atoms, 48 k-points, bands at 1 k-point): 3.7 min on 16 vCPUs (Intel Xeon).", "Together these used 70 vCPU-minutes."]}}